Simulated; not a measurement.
{"formula": "Na3Cr2P3S12", "space_group": "P2_1/c", "property": "magnetic ordering temperature, exchange couplings and magnons", "method": {"name": "r²SCAN fit to collinear orders' energies, with a classical Monte Carlo", "program": "The DFT code and UppASD 6.0.2", "known_error": "On insulators in our tests, it came within a quarter of the measured ordering temperature for 8 of 17, and was mostly too high."}, "notes": ["The couplings are from the energies of collinear orders, with the relaxed crystal held. 12 runs were made, in cells of up to 160 atoms. The k-meshes have 3 to 6 points.", "The Curie–Weiss temperature is much rougher than an ordering temperature, and can have the wrong sign where couplings compete.", "A coupling's neighbours are the number of such pairs that an atom of its first site has, on average.", "With the same couplings, quantum spins S would have mean-field and Curie–Weiss temperatures (S + 1)/S times as large as these classical ones.", "For Cr, Mn, Fe and Ni, r²SCAN's couplings are about 1.2 to 2.2 times too strong (judging by Alaei et al., arXiv:2504.15764). Classical spins order too low, which partly hides that in the temperature.", "An element's sites are numbered as they come in the structure.", "The remaining notes are on the crystal's structure and ground state.", "r²SCAN can choose the wrong magnetic order, or give one to a crystal that really has none."], "caution": "Some of these results are doubtful; see the notes after them.", "structure": {"cell": {"a": 9.797, "b": 11.287, "c": 19.361, "beta": 116.14}, "sites": [["Na", "4e", 0.2008, 0.0779, 0.1553], ["Na", "4e", 0.205, 0.0875, 0.4509], ["Na", "4e", 0.2955, 0.1174, 0.7969], ["Cr", "4e", 0.2866, 0.7317, 0.2111], ["Cr", "4e", 0.3, 0.7237, 0.4001], ["P", "4e", 0.0277, 0.6379, 0.2484], ["P", "4e", 0.2859, 0.7421, 0.5545], ["P", "4e", 0.4367, 0.1845, 0.6364], ["S", "4e", 0.1115, 0.564, 0.1782], ["S", "4e", 0.1224, 0.5575, 0.3544], ["S", "4e", 0.132, 0.6947, 0.7732], ["S", "4e", 0.1457, 0.6605, 0.5936], ["S", "4e", 0.16, 0.6704, 0.9538], ["S", "4e", 0.1995, 0.1436, 0.3004], ["S", "4e", 0.2122, 0.1943, 0.5907], ["S", "4e", 0.4094, 0.6449, 0.1414], ["S", "4e", 0.4156, 0.6293, 0.5255], ["S", "4e", 0.4563, 0.648, 0.3379], ["S", "4e", 0.4648, 0.6071, 0.7562], ["S", "4e", 0.4794, 0.6154, 0.9343]], "relaxed_in": "r²SCAN", "starting_structure": "a measured one from the Crystallography Open Database"}, "values": {"neel_temperature_K": null, "mean_field_temperature_K": 56, "curie_weiss_temperature_K": 24, "model_keeps_the_order": true, "magnon_bandwidth_meV": 16, "fastest_magnon_speed_km_per_s": 3.4, "mean_spins_with_what_they_induce_μB": {"Cr1": 3.0, "Cr2": 3.0}, "chief_couplings": [{"pair": "Cr1–Cr2", "distance_Å": 3.6, "neighbours": 1, "spins": "parallel", "J_meV": 10.1}, {"pair": "Cr1–Cr2", "distance_Å": 6.1, "neighbours": 1, "spins": "opposed", "J_meV": -4.2}, {"pair": "Cr1–Cr2", "distance_Å": 7.59, "neighbours": 1, "spins": "parallel", "J_meV": 0.23}]}, "ground_state": {"method": "r²SCAN", "program": "dft", "energy_above_hull_meV_per_atom": 0, "magnetic_order": "antiferromagnetic"}, "notes_on_the_results": {"notes": ["They are fitted to E = −Σ J e·e over pairs of unit vectors, so a positive J favours parallel spins. There are 6 couplings, out to 7.6 Å, which take in those of longer bonds. Of the couplings, 3 are too small to tell from none, and taken as none. The fit misses the energies by 0.14 meV per spin, where those energies span 15 meV per spin.", "All of one atom's couplings add up to: Cr1 +14.6, Cr2 +14.6 meV. In such a sum each counts as positive where it favours this order. In the model, parallel spins lie 4.2 meV per spin above this order, with the structure held.", "In the model this order is stable against every small turn, so no spiral, canting or other order lies lower.", "In a classical Monte Carlo (UppASD) it orders at 6.2 K, against 56 K in mean field. Its couplings of over a twentieth of the strongest join the spins only into chains. The Monte Carlo's figure then rests on what little holds the order together, and on the shape of the sample that was simulated, so it isn't given as a value. Whether and where the real crystal orders would also depend on quantum fluctuations and on the anisotropy, which is left out.", "The magnons are from linear spin-wave theory without anisotropy. The long waves' speed in the slowest direction couldn't be settled.", "The remaining notes are on the crystal's structure and ground state.", "Without a U, the gap in r²SCAN of a compound with moments on an open d shell can be several times too narrow."]}, "run_times": {"this_property": ["r²SCAN single point, 12 runs (spin-polarised): from 42 s (80 atoms, 6 k-points) to 2.2 min (160 atoms, 4 k-points) on 16 vCPUs (Intel Xeon), summing to 15 min.", "UppASD, classical Heisenberg Monte Carlo temperature scan with the model's ground state and spin waves (16 spins and 24 couplings per cell, supercells of some thousands of spins): 27 s on 16 vCPUs (Intel Xeon).", "Together these used 4.1 vCPU-hours."]}}